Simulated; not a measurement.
{"formula": "Hf3Au2Al", "space_group": "Fd-3m", "property": "electric field gradients and quadrupole couplings", "method": {"name": "r²SCAN", "program": "dft", "known_error": "These runs use's own PAW data, which differ from the ground state's."}, "notes": ["The gradients are for atoms at rest. Vzz is the tensor's principal value of largest size. A coupling is the size of eQVzz/h, for the isotope's tabulated quadrupole moment Q (Stone, IAEA, INDC(NDS)-0833, 2021).", "Spin–orbit coupling is left out, which can move the gradients at and beside Hf and Au. In our tests it moved some heavy elements' by next to nothing, and Bi's in Bi₂Se₃ by over half."], "caution": "Some of these results are doubtful; see the notes after them.", "values": {"sites": {"Hf": {"Vzz_1e21_V_per_m2": -20.6, "asymmetry": 0.17, "isotope": "177Hf", "quadrupole_coupling_size_MHz": 1682, "highest_NQR_line_MHz": 359}, "Au": {"Vzz_1e21_V_per_m2": 14.6, "asymmetry": 0.0, "Vzz_axis": "along ⟨111⟩", "isotope": "197Au", "quadrupole_coupling_size_MHz": 193, "highest_NQR_line_MHz": 96.5}, "Al": {"Vzz_1e21_V_per_m2": 0.42, "asymmetry": 0.0, "isotope": "27Al", "quadrupole_coupling_size_MHz": 1.47, "highest_NQR_line_MHz": 0.441}}}, "structure": {"origin_choice": 2, "cell": {"a": 12.24}, "sites": [["Hf", "48f", 0.4289, 0.125, 0.125], ["Au", "32e", 0.2135, 0.2135, 0.2135], ["Al", "16c", 0, 0, 0]], "relaxed_in": "r²SCAN", "starting_structure": "a calculated one from the Materials Project"}, "ground_state": {"method": "r²SCAN", "program": "dft", "energy_above_hull_meV_per_atom": 95, "magnetic_order": "none"}, "notes_on_the_results": {"notes": ["Among the atoms of Au, Vzz lies along 4 different directions.", "By Löwdin's projections in the DFT code, Au's d orbitals hold 9.47 electrons, and dxy + dx²−y² − (dxz + dyz)/2 − dz² is −0.03, with z along the axis of Vzz. These counts move charge from anions to cations, so they compare only between sites with like neighbours, and to about 0.03 electron. A positive imbalance makes Vzz more positive, but uneven p orbitals, which aren't counted, often outweigh it.", "The gradient at Au is less sure than the known error says. Those of linear gold(I) were 11 to 38% too small, and those of square-planar gold(III) up to 1.9 mm/s off, most of all where the measured one is near zero.", "At Hf and Al, a coarser mesh of k-points may change the gradient by up to a quarter, or by 0.04 × 10²¹ V/m² where it is small."]}, "run_times": {"this_property": ["r²SCAN single point with electric field gradients (24 atoms, 432 k-points): 1.9 min on 4 vCPUs (Intel Xeon).", "r²SCAN single point with electric field gradients on a coarser k-mesh as a check (24 atoms, 6×6×6 k-mesh): 28 s on 4 vCPUs (AMD EPYC).", "r²SCAN single point (24 atoms, 6×6×6 k-mesh): 55 s on 4 vCPUs (AMD EPYC).", "Together these used 13 vCPU-minutes."]}}